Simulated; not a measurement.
{"series": "Capture at the levels of Sc_Si in α-quartz SiO₂", "what_changes": "the charge", "about": "These values are gathered from the members' own records, and the series may have further members that aren't given here. A pair of members is compared in the methods that have both. The methods disagree on it if two put it in opposite orders, each by more than any stated margin, and it's otherwise too close to tell if one is within that margin. Signs are counted likewise. A percentage is null where the mean size is within the margin. Agreement between methods doesn't show that they're right.", "quantities": [{"quantity": "the level above the valence band, in eV", "methods_and_checks": ["DFT, in supercells of 120 to 224 sites, with the screened hybrid HSE06, r²SCAN with 1/ε∞ of exact exchange (DD-r²SCAN), the middle-range hybrid HISS and plain r²SCAN. Each has its own band edges and its own curves, along the line between the two charges' minima. A small v is a vacancy. HSE06's levels passed their lab check, missing 55 measured ones, mostly in Si, Ge and GaN, by 0.13 eV on average (10% of the gap), while HISS's and r²SCAN's failed it. HSE06's differences within a host missed by 0.14 eV, nearly their own mean size, its only three in oxides were about 0.4 eV too shallow, and no gate oxide or silicon nitride was checked."], "members": [{"member": "(+1/0)", "note": "Its own record has further notes. It's outside the gap in r²SCAN. The search for starts, in HSE06 or r²SCAN, met a state well under its own lowest Sc_Si(+1), at this charge or another, in which the host had rearranged further or another defect had formed. That state wasn't taken as a start.", "HSE06": 0.39, "DD-r²SCAN": 2.07, "HISS": 0.95, "r²SCAN": -0.15}, {"member": "(0/-1)", "note": "Its own record has further notes.", "HSE06": 1.44, "DD-r²SCAN": 3.21, "HISS": 2.07, "r²SCAN": 0.86}], "agreement": {"margin": 0.03, "all methods": {"on_each_pair's_order": {"disagree": 0}}, "DD-r²SCAN against HSE06": {"on_each_member's_sign": {"agree": 2, "disagree": 0}, "on_each_pair's_order": {"disagree": 0}, "mean_difference": 1.72, "mean_absolute_difference_as_percent_of_the_mean_size": 188.5, "mean_absolute_difference_in_changes_between_members_as_percent_of_their_mean_size": 8.6}, "HISS against HSE06": {"on_each_member's_sign": {"agree": 2, "disagree": 0}, "on_each_pair's_order": {"disagree": 0}, "mean_difference": 0.595, "mean_absolute_difference_as_percent_of_the_mean_size": 65.0, "mean_absolute_difference_in_changes_between_members_as_percent_of_their_mean_size": 6.7}, "r²SCAN against HSE06": {"on_each_pair's_order": {"disagree": 0}, "mean_difference": -0.56, "mean_absolute_difference_as_percent_of_the_mean_size": 61.2, "mean_absolute_difference_in_changes_between_members_as_percent_of_their_mean_size": 3.8}}}, {"quantity": "the mean of the two charges' relaxation energies, in eV", "methods_and_checks": ["DFT, in supercells of 120 to 224 sites, with the screened hybrid HSE06, r²SCAN with 1/ε∞ of exact exchange (DD-r²SCAN), the middle-range hybrid HISS and plain r²SCAN. Each has its own band edges and its own curves, along the line between the two charges' minima. A small v is a vacancy. These missed their lab check: 20 in HSE06, mostly in GaN, were too large by 0.17 eV on average (53% of their mean), as an offset and not a factor, though changes within a host were good to 28%."], "members": [{"member": "(+1/0)", "note": "Its own record has further notes. HSE06's and r²SCAN's rest on an extended curve.", "HSE06": 1.12, "DD-r²SCAN": 1.58, "HISS": 1.45, "r²SCAN": 0.42}, {"member": "(0/-1)", "note": "Its own record has further notes.", "HSE06": 1.16, "DD-r²SCAN": 1.66, "HISS": 1.54, "r²SCAN": 0.58}], "agreement": {"margin": 0.03, "all methods": {"on_each_member's_sign": {"agree": 2, "disagree": 0}, "on_each_pair's_order": {"disagree": 0}}, "DD-r²SCAN against HSE06": {"on_each_member's_sign": {"agree": 2, "disagree": 0}, "on_each_pair's_order": {"disagree": 0}, "mean_difference": 0.48, "mean_absolute_difference_as_percent_of_the_mean_size": 42.1, "mean_absolute_difference_in_changes_between_members_as_percent_of_their_mean_size": 100.0}, "HISS against HSE06": {"on_each_member's_sign": {"agree": 2, "disagree": 0}, "on_each_pair's_order": {"disagree": 0}, "mean_difference": 0.355, "mean_absolute_difference_as_percent_of_the_mean_size": 31.1, "mean_absolute_difference_in_changes_between_members_as_percent_of_their_mean_size": 125.0}, "r²SCAN against HSE06": {"on_each_member's_sign": {"agree": 2, "disagree": 0}, "on_each_pair's_order": {"disagree": 0}, "mean_difference": -0.64, "mean_absolute_difference_as_percent_of_the_mean_size": 56.1, "mean_absolute_difference_in_changes_between_members_as_percent_of_their_mean_size": 300.0}}}, {"quantity": "the classical barrier to capturing a hole, in eV, where the level is in the gap and the curves give one under 2.5", "methods_and_checks": ["DFT, in supercells of 120 to 224 sites, with the screened hybrid HSE06, r²SCAN with 1/ε∞ of exact exchange (DD-r²SCAN), the middle-range hybrid HISS and plain r²SCAN. Each has its own band edges and its own curves, along the line between the two charges' minima. A small v is a vacancy. These missed their lab check: half of 16 in HSE06 were 0.12 to 2.3 eV where the measured activation energy is under 0.09, so a high one doesn't show that the real capture is slow."], "members": [{"member": "(+1/0)", "note": "Its own record has further notes. HSE06's, DD-r²SCAN's and HISS's rest on an extended curve.", "DD-r²SCAN": 0.07, "HISS": 0.04}, {"member": "(0/-1)", "note": "Its own record has further notes. HSE06's is not found, as the level stops moving. DD-r²SCAN's, HISS's and r²SCAN's rest on an extended curve. In HSE06 the carrier moves to other atoms on the way to the valence band, and the curves follow it.", "HISS": 0.08, "r²SCAN": 0.06}]}]}